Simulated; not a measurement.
{"material": "amorphous Si₀.₆Hf₀.₄O₂ on InGaAs₂", "family": "amorphous insulators on silicon, germanium and other cubic channels", "design": {"channel": "InGaAs2", "host": "Si", "guest": "Hf", "share": 0.4, "nitrogen": 0}, "what": "one cell of amorphous Si₀.₆Hf₀.₄O₂", "formula": "Hf14O70Si21", "method": "Quenched from the melt with the learned potential PET-MAD, which also gave the vibrations, and relaxed with its cell in r²SCAN (our DFT code). The gap with vibrations is from one snapshot, so its difference from the gap at rest is noisy. A gap is at Γ. It passes over one filled level for every 20 anions, and up to as many empty ones that are spread over fewer than ten atoms. The optical permittivity is from r²SCAN in VASP.", "check_against_measurements": {"summary": "This method failed its check, against internal photoemission from one group on 12 channels and photoemission from seven groups on silicon. Between channels, a change in the insulator's conduction edge over the channel's valence edge was 0.68 eV off (root mean square), where 0.5 was allowed and predicting no change gives 0.70. A change of insulator was 0.69 eV off for electrons, against 0.64, and 0.87 for holes, against 0.92. Without silica, both were about twice as far off as predicting no change. Against internal photoemission, the conduction edges of insulators other than silica lay 0.5 eV too low on silicon, on average, and 0.5 eV too high on germanium. Barriers for holes were 0.7 eV too high on average, and Al₂O₃'s and HfO₂'s on silicon 0.9 to 2.3 eV too high. Nine of the alloy channels weren't compared, SiGe among them. The channel's gap, which the barrier for electrons subtracts, is unchecked, as are the density, the permittivity and the bonds.", "properties": {}}, "caveats": ["By our own rule, a cell is partly crystallised if its cations' strongest Bragg peak is over half a perfect crystal's. Glassy ones have 0.15 to 0.4 of it, and some lie between.", "The hybrid's gaps of these glasses can miss those of real films by about 2 eV either way. Silica's is 9.9 eV against a measured 8.9 (Afanas'ev and Stesmans, 2000)."], "quench_ps": 13.8, "partly_crystallised": false, "density_g_cm3": 4.25, "optical_permittivity_zz": 2.533, "gap_ev": {"r2scan": 5.332, "hse06": 6.407, "dielectric_dependent_pbe0": 8.57, "dielectric_dependent_pbe0_with_vibrations": 8.195}, "cations": {"Hf": {"anions_around": 5.5, "median_bond_angstrom": 2.037}, "Si": {"anions_around": 4.0, "median_bond_angstrom": 1.619}}, "largest_force_left_ev_angstrom": 0.058, "structure_from_learned_potential": {"lattice_angstrom": [[11.76, 0.0, 0.0], [0.0, 11.76, 0.0], [0.0, 0.0, 11.76]], "sites_fractional": [["O", 0.4371, 0.9106, 0.3815], ["O", 0.6509, 0.9422, 0.2995], ["O", 0.7201, 0.8448, 0.0999], ["O", 0.2075, 0.9551, 0.4603], ["O", 0.2698, 0.9031, 0.9199], ["O", 0.0975, 0.9566, 0.0604], ["O", 0.7962, 0.0082, 0.7315], ["Si", 0.1414, 0.5162, 0.8275], ["Si", 0.0959, 0.0298, 0.4202], ["O", 0.2683, 0.2588, 0.9115], ["Si", 0.4025, 0.6773, 0.6777], ["O", 0.6281, 0.2407, 0.0045], ["O", 0.9103, 0.8727, 0.599], ["Si", 0.18, 0.607, 0.5803], ["Si", 0.631, 0.313, 0.3537], ["O", 0.8882, 0.4162, 0.5652], ["Hf", 0.8079, 0.0917, 0.3696], ["O", 0.833, 0.1039, 0.9693], ["O", 0.1038, 0.7132, 0.5366], ["O", 0.1434, 0.0683, 0.292], ["Hf", 0.8937, 0.4543, 0.1758], ["Hf", 0.1152, 0.2326, 0.2287], ["Si", 0.7908, 0.9404, 0.6141], ["O", 0.9052, 0.6429, 0.7254], ["O", 0.6364, 0.3907, 0.2371], ["O", 0.2523, 0.536, 0.9031], ["Si", 0.8978, 0.5931, 0.8568], ["O", 0.763, 0.0263, 0.512], ["O", 0.4098, 0.6507, 0.0589], ["O", 0.5141, 0.3981, 0.8452], ["Hf", 0.8252, 0.7156, 0.1029], ["O", 0.898, 0.4409, 0.3391], ["O", 0.6077, 0.0434, 0.1098], ["O", 0.3001, 0.9261, 0.1443], ["Si", 0.1568, 0.261, 0.8312], ["O", 0.5097, 0.3094, 0.415], ["Hf", 0.2862, 0.8877, 0.306], ["O", 0.3245, 0.4196, 0.4145], ["O", 0.3188, 0.7194, 0.2618], ["Hf", 0.4118, 0.5163, 0.9568], ["O", 0.0915, 0.1202, 0.5207], ["O", 0.3837, 0.3849, 0.0509], ["O", 0.6867, 0.8504, 0.62], ["Si", 0.4338, 0.683, 0.1905], ["Si", 0.8568, 0.3604, 0.443], ["Hf", 0.1106, 0.6879, 0.2031], ["Hf", 0.2412, 0.0978, 0.5988], ["O", 0.6784, 0.1893, 0.3217], ["O", 0.1304, 0.334, 0.3577], ["O", 0.1641, 0.5489, 0.292], ["Si", 0.6982, 0.9608, 0.169], ["O", 0.1467, 0.496, 0.5114], ["Si", 0.5508, 0.853, 0.3337], ["Si", 0.6367, 0.7419, 0.5538], ["O", 0.9451, 0.8034, 0.1749], ["O", 0.7975, 0.4996, 0.8322], ["O", 0.4248, 0.1566, 0.0351], ["O", 0.9684, 0.5974, 0.1429], ["O", 0.1784, 0.1793, 0.7265], ["O", 0.6081, 0.7649, 0.422], ["O", 0.5206, 0.7888, 0.2142], ["O", 0.12, 0.8367, 0.2841], ["Si", 0.3977, 0.3309, 0.4914], ["Hf", 0.9312, 0.2269, 0.0219], ["O", 0.8548, 0.6893, 0.942], ["O", 0.8935, 0.2309, 0.4128], ["O", 0.7396, 0.2735, 0.8023], ["O", 0.017, 0.3461, 0.1369], ["O", 0.1781, 0.7487, 0.0645], ["O", 0.1377, 0.5995, 0.7142], ["Hf", 0.7839, 0.5144, 0.6498], ["Si", 0.26, 0.8757, 0.7855], ["O", 0.0216, 0.5453, 0.8929], ["O", 0.127, 0.842, 0.7601], ["O", 0.6289, 0.4613, 0.6697], ["O", 0.591, 0.4942, 0.0334], ["O", 0.8224, 0.0123, 0.2071], ["O", 0.7417, 0.5738, 0.1711], ["Si", 0.1918, 0.4524, 0.387], ["O", 0.7175, 0.3705, 0.4454], ["O", 0.8208, 0.3679, 0.0371], ["Si", 0.5546, 0.1235, 0.0112], ["O", 0.2983, 0.9747, 0.7005], ["Si", 0.2132, 0.8836, 0.0441], ["O", 0.7304, 0.642, 0.5593], ["O", 0.9863, 0.1372, 0.156], ["O", 0.4387, 0.5666, 0.7579], ["O", 0.3384, 0.2108, 0.521], ["O", 0.0446, 0.2308, 0.9045], ["Si", 0.6143, 0.5091, 0.1702], ["Hf", 0.0033, 0.9637, 0.1995], ["Si", 0.3326, 0.2584, 0.0324], ["Hf", 0.0156, 0.7667, 0.6657], ["O", 0.2463, 0.2341, 0.1349], ["Hf", 0.6814, 0.375, 0.9233], ["O", 0.5114, 0.574, 0.2342], ["O", 0.5788, 0.0625, 0.8899], ["O", 0.9679, 0.9932, 0.3782], ["O", 0.344, 0.766, 0.7618], ["O", 0.4266, 0.3879, 0.6175], ["Hf", 0.7315, 0.1118, 0.841], ["O", 0.3146, 0.6349, 0.5801], ["Si", 0.5026, 0.4461, 0.7148], ["O", 0.1381, 0.3886, 0.781], ["O", 0.5187, 0.7124, 0.6182]]}, "structure_after_r2scan": {"lattice_angstrom": [[11.911, 0.409, -0.148], [0.409, 11.898, 0.19], [-0.148, 0.19, 11.621]], "sites_fractional": [["O", 0.4327, 0.9101, 0.3589], ["O", 0.6444, 0.927, 0.2967], ["O", 0.7248, 0.8578, 0.0985], ["O", 0.2103, 0.9089, 0.4575], ["O", 0.2367, 0.8972, 0.9078], ["O", 0.075, 0.9514, 0.0576], ["O", 0.7756, 0.9917, 0.7303], ["Si", 0.1379, 0.5272, 0.8297], ["Si", 0.122, 0.0118, 0.4239], ["O", 0.2619, 0.2692, 0.9217], ["Si", 0.3916, 0.6839, 0.6679], ["O", 0.631, 0.2547, 0.0049], ["O", 0.8863, 0.8588, 0.5895], ["Si", 0.175, 0.6024, 0.571], ["Si", 0.6441, 0.3142, 0.3524], ["O", 0.8865, 0.4274, 0.5705], ["Hf", 0.8359, 0.1014, 0.3797], ["O", 0.8444, 0.0915, 0.9784], ["O", 0.085, 0.6998, 0.5182], ["O", 0.1655, 0.0509, 0.2938], ["Hf", 0.8922, 0.4484, 0.173], ["Hf", 0.1228, 0.2212, 0.2389], ["Si", 0.7713, 0.9371, 0.6059], ["O", 0.8998, 0.6478, 0.7239], ["O", 0.6514, 0.3927, 0.2343], ["O", 0.257, 0.5356, 0.8908], ["Si", 0.9006, 0.6061, 0.8616], ["O", 0.7641, 0.0362, 0.5083], ["O", 0.4045, 0.6491, 0.0508], ["O", 0.5018, 0.3929, 0.8469], ["Hf", 0.8184, 0.7171, 0.102], ["O", 0.8934, 0.4367, 0.3393], ["O", 0.6219, 0.0633, 0.1202], ["O", 0.2834, 0.9096, 0.1302], ["Si", 0.1458, 0.2727, 0.8476], ["O", 0.5224, 0.3037, 0.4072], ["Hf", 0.2826, 0.8738, 0.2983], ["O", 0.3354, 0.4197, 0.4088], ["O", 0.3285, 0.7104, 0.2624], ["Hf", 0.4113, 0.5116, 0.9589], ["O", 0.1306, 0.1128, 0.5111], ["O", 0.3773, 0.3885, 0.0614], ["O", 0.6644, 0.8608, 0.5926], ["Si", 0.4351, 0.6805, 0.1818], ["Si", 0.8582, 0.3647, 0.452], ["Hf", 0.0957, 0.6816, 0.1954], ["Hf", 0.2543, 0.129, 0.6191], ["O", 0.7034, 0.1953, 0.3194], ["O", 0.1479, 0.3283, 0.358], ["O", 0.1626, 0.5451, 0.2898], ["Si", 0.703, 0.9647, 0.1793], ["O", 0.1585, 0.4856, 0.5121], ["Si", 0.5444, 0.8449, 0.3155], ["Si", 0.6158, 0.7471, 0.5463], ["O", 0.9396, 0.7933, 0.1784], ["O", 0.8207, 0.5012, 0.8458], ["O", 0.4338, 0.1688, 0.0391], ["O", 0.9598, 0.5895, 0.1376], ["O", 0.1704, 0.2057, 0.7327], ["O", 0.5946, 0.7492, 0.4092], ["O", 0.518, 0.784, 0.1946], ["O", 0.1164, 0.8252, 0.2741], ["Si", 0.4192, 0.3369, 0.4904], ["Hf", 0.929, 0.2162, 0.0335], ["O", 0.8427, 0.7013, 0.9384], ["O", 0.9069, 0.2356, 0.4388], ["O", 0.7549, 0.2631, 0.8093], ["O", 0.0168, 0.3347, 0.144], ["O", 0.1609, 0.7418, 0.0567], ["O", 0.131, 0.6001, 0.7057], ["Hf", 0.7889, 0.5224, 0.6644], ["Si", 0.2416, 0.8782, 0.7719], ["O", 0.0311, 0.5806, 0.9], ["O", 0.1156, 0.8497, 0.7276], ["O", 0.6469, 0.4608, 0.7223], ["O", 0.5913, 0.4933, 0.0249], ["O", 0.8248, 0.0024, 0.2287], ["O", 0.7395, 0.5746, 0.16], ["Si", 0.2005, 0.4464, 0.3846], ["O", 0.7199, 0.3701, 0.4515], ["O", 0.8205, 0.3597, 0.0392], ["Si", 0.5647, 0.1411, 0.0157], ["O", 0.2867, 0.9851, 0.7027], ["Si", 0.1914, 0.8748, 0.0359], ["O", 0.7038, 0.6404, 0.5773], ["O", 0.9823, 0.1331, 0.1823], ["O", 0.4449, 0.5755, 0.7498], ["O", 0.3621, 0.2276, 0.5435], ["O", 0.0451, 0.2253, 0.9204], ["Si", 0.62, 0.5093, 0.162], ["Hf", 0.9991, 0.9505, 0.2058], ["Si", 0.3321, 0.2647, 0.0428], ["Hf", 0.0084, 0.7613, 0.6506], ["O", 0.2498, 0.231, 0.1441], ["Hf", 0.6867, 0.3773, 0.9114], ["O", 0.5179, 0.5711, 0.2282], ["O", 0.5894, 0.0774, 0.8964], ["O", 0.9896, 0.9951, 0.389], ["O", 0.3287, 0.769, 0.7519], ["O", 0.4636, 0.4047, 0.6037], ["Hf", 0.7416, 0.103, 0.8463], ["O", 0.3041, 0.6365, 0.5747], ["Si", 0.5114, 0.4532, 0.7202], ["O", 0.1101, 0.401, 0.8032], ["O", 0.4961, 0.7337, 0.6061]]}, "run_times": ["r²SCAN and HSE06 on the channel's crystal in our DFT code (8 atoms): 279 s on 16 vCPUs (AMD EPYC).", "melt, quench and vibrations of the glass with PET-MAD, 6 runs (105 atoms): 2,410 to 2,754 s each on 4 vCPUs (AMD EPYC).", "r²SCAN relaxation of the glass in our DFT code, 6 runs (105 atoms): 123 to 707 s each on 16 vCPUs (AMD EPYC, Intel Xeon).", "levels of the glass in our DFT code, once with HSE06 and twice with dielectric-dependent PBE0, 6 runs (105 atoms): 325 to 522 s each on 16 vCPUs (AMD EPYC).", "melt and quench of the insulator on the channel with PET-MAD, 10 runs (250 atoms): 879 to 1,473 s each on 16 vCPUs (AMD EPYC, Intel Xeon).", "r²SCAN relaxation of the stack in our DFT code, 10 runs (250 atoms): 295 to 1,118 s each on 16 vCPUs (AMD EPYC, Intel Xeon)."]}